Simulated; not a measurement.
{"title": "A matched pair for the selective deposition of HfO₂: HfCl₄, with Et₂S₂ as the inhibitor, on Cu(111) and on HfO₂", "precursor": "HfCl₄ [hafnium tetrachloride]", "inhibitor": "Et₂S₂ [diethyl disulfide]", "series": ["Selective deposition: HfCl₄ [hafnium tetrachloride], after each inhibitor, on two surfaces. The first is bare Cu(111), and the second is amorphous HfO₂ with 6.7 OH per nm²"], "method": "Plane-wave PAW DFT, on periodic slabs. Learned potentials quenched any glass and proposed the poses and paths, and r²SCAN+rVV10 refined the lowest, so it gives the structures, bond lengths and charges. The other functionals' energies are single points on those structures, with hybrids only where the slab has a gap. A lower pose or path may exist, and only a few sorts of first reaction were searched. On a layer those were up to three sorts at what is left of the surface, and one attack on the inhibitor.", "known_errors": "Such calculations failed our test of whether they predict a measured selectivity. A kinetic rule, which we fixed beforehand, turned their energies into a call of growth on one surface, on the other, or with no selectivity. It was right for 22 of 50 published cases (44%), where always saying “no selectivity” is right for 25. Of the 25 selective cases it got 6 and had 3 backwards, and it called 9 of the other 25 selective. Where all the functionals agreed it was right for 19 of 38. On 24 further cases it got 11, as does that same guess. This tests the slabs, the energies and that rule together, and says nothing of any one energy's accuracy. The simpler comparisons of rates that are given here weren't tested themselves, and neither they nor the methods' agreement should be read as a forecast of whether or where a film grows. Each surface is one small, ideal patch, which is taken to stay as it is. A rate is that of the most reactive site that was found, however scarce, so a face with few such sites can seem as reactive as one with many. Steps, grain boundaries, dirt, later reactions, the precursor's decomposition in the gas and the growth of nuclei are left out, so a ratio of first steps' rates isn't a film's selectivity. This method's transition states missed our check against measurements: r²SCAN+rVV10 put 18 of 19, mostly of small molecules on silicon and metals, lower against the gas than experiments do, and was off by 0.38 eV on average (76% of their mean size, or 3.7 decades in a rate at 250 °C), and rev-vdW-DF2 by 0.30 eV (59%). A second check judged r²SCAN+rVV10's mean errors by pass marks that we fixed beforehand. Its measurements are mostly of small molecules, and its desorptions mostly of weakly bound ones, near 200 K. The 55 free-energy barriers to desorption from metals were 22% off, mostly too high, which passes, but is no better than guessing one value for all (rev-vdW-DF2 was 30% off, mostly too low, and misses). Without Au and Ag r²SCAN+rVV10's error is 32%, which would miss. The 31 on bare oxides and graphite were 18% off, which passes (rev-vdW-DF2 was 29% off, and misses). The 20 prefactors of desorption were 1.5 decades off, mostly too high, which only just passes, but is no better than guessing one value for all. The 16 free-energy barriers to a first reaction on metals were 26% off, mostly too low, which misses (rev-vdW-DF2 was 26% off, mostly too low, and misses). The 14 free-energy barriers to a layer's decomposition on metals were 51% off, mostly too high, which misses, and is no better than guessing one value for all (rev-vdW-DF2 was 50% off, and misses). The worst was four times too high, in a perfect layer that left its fragments no free site, and 3 more layers gave no value. The 10 chances that a precursor reacts at a collision were 4.2 decades off, too high in 8, which misses, and is no better than guessing one value for all (rev-vdW-DF2 was 4.0 decades off, too high in 8, and misses). About half of those references are our estimates from the dose that saturates a face, whereas the calculation is for its best site. The 12 chances that H₂ or CH₄ reacts at a collision with a metal were 1.6 decades off, too high in 12, which passes (rev-vdW-DF2 was 1.0 decades off, too high in 10, and passes). The 43 full layers' densities were 27% off, which misses. On metals the outcome was right for 42 of 43 molecules that react on heating, and 18 of 27 that leave whole, which misses. Another 5 of its slowest cases hadn't ended. No rate was checked for a precursor of Mo, Ru or Hf, on a native oxide, or for any precursor on a layer.", "definitions": "Energies are electronic ones, in eV, with no zero-point term. A binding energy, a top and a reaction energy count from the surface and the molecule apart, and are negative where they lie lower. A reaction's top is its highest saddle, or what stands in for one, and its products may lie higher still. Its barrier is that top above the whole molecule's bound state, as it's given. No barrier was searched between that state and the gas or a path's start, so the desorption barrier is taken as the binding's size. A reaction's values are those of the site where its path was followed, and its product may lie lower at another. A table of the fastest reaction's rates takes each method's own fastest at each temperature. But on a layer each reaction's way in from the gas was followed too, and gives the top where it's the harder step. A layer's loss counts from the intact layer, with any co-reactant apart. It's that of one of the better-held molecules, so a weaker one may go sooner, and the last ones later. A method that has no value for it is given r²SCAN+rVV10's in the fates. Those and the uptakes are a freshly dosed layer's, before any co-reactant. A star marks what is bound to the surface, and ·H a molecule or ligand that has taken up a hydrogen.", "rates": {"about": "Rates are by transition-state theory, from each named method's energies on r²SCAN+rVV10's structures, with a value for each temperature. The spread is the range of the methods' logarithms. rev-vdW-DF2 and optB88-vdW are close kin, so their agreement shows little. Gases are ideal, with their translation, rigid rotation, symmetry number and spin. Calculated vibrations are r²SCAN+rVV10's harmonic ones, of the whole molecule and of the surface's light atoms that it engages. A small imaginary one counts as real, and any under 50 cm⁻¹ is raised to that. Vibrations from the clean face are r²SCAN+rVV10's harmonic ones for the same sort of state without the inhibitor, so they leave out any entropy that crowding takes. Estimated vibrations come from a rule of ours, which turns a gas's rigid motions into soft vibrations and is fitted to calculated ones, so their prefactors are only typical ones. On 919 calculated states, most of them outside that fit, it misses the free energy's thermal part by 12% on average (about 13-fold in a rate at 280 °C), and by far more with bulky ligands, so it's shifted to match a like calculated state where there is one. Every site is taken to cover 0.2 nm², to match the calculated one, to ignore its neighbours and to trap each molecule that strikes it while it's empty. Desorption follows from that by detailed balance. “At once” marks a constant over kT/h, about 10¹³ s⁻¹, where this theory fails and no spread is given. A reaction's rate is how fast an unreacted site is converted for good, if that were its only reaction. A product can fall back until its by-product leaves, or until a further step uses it up, which is assumed to take a second. Only the time that a site spends unreacted is counted, so a rate can exceed that step's. A layer's group that leaves as a molecule counts as lost only once it's in the gas. The rate includes the wait for a molecule, so it can't exceed the collisions, and methods that all reach that limit may still differ on the barrier. Tunnelling, other conformers and a weakly bound molecule's free gliding are left out, so the spread isn't the whole error. These are single steps on an ideal face, and not rates of growth.", "celsius": [150, 250, 350], "pressures_Pa": {"precursor": 10, "inhibitor": 100}}, "surfaces": {"Cu(111)": {"is": "bare Cu(111)", "work_function_eV": {"r²SCAN+rVV10": 4.93}}, "HfO₂": {"is": "amorphous HfO₂ with 6.7 OH per nm²", "note": "This is one patch of 1.2 nm² of one glass, whose sites differ from each other and from other patches'.", "slab's_band_edges_from_the_vacuum_eV": {"r²SCAN+rVV10": {"highest_filled": -5.69, "lowest_empty": -1.4}, "HSE06-D3(BJ)": {"highest_filled": -6.39, "lowest_empty": -1.07}}}}, "precursor_on_the_clean_surfaces": {"Cu(111)": {"cell": "0.88 nm², 64 atoms before the gas, 4×4 k-points and 510 eV", "whole_molecule": {"held_by": "4 bonds between its Hf and the face's Cu and 3 bonds between its Cl and the face's Cu", "shortest_distances_Å": {"its Hf to the face's Cu": 2.51, "its Cl to the face's Cu": 2.43}, "its_most_stretched_bond": "Hf–Cl, by 8%", "bader_charge_of_the_bound_molecule_e": -0.3, "binding_energy_eV": {"r²SCAN+rVV10": -1.24, "rev-vdW-DF2": -0.72, "optB88-vdW": -0.78, "spread": "0.52 eV (42%)"}, "vibrations": "calculated", "desorption": {"log10_prefactor_per_second_at_250_C": 16.5, "log10_rate_constant_per_second": {"r²SCAN+rVV10": [3.0, 5.6, 7.4], "rev-vdW-DF2": [9.2, 10.6, 11.6], "optB88-vdW": [8.5, 10.1, 11.1], "spread": [6.2, 5.0, 4.2]}}}, "fastest_reaction_by_r²SCAN+rVV10_at_250_C": {"equation": "HfCl₄ → HfCl₃* + Cl*", "doubts": ["Some of these results are doubtful; see the notes after them."], "sort": "scission of its Hf–Cl bond", "lengths_at_its_top_Å": {"Hf–Cl, parting": 2.95}, "bader_charge_of_the_gas's_atoms_at_its_end_e": -0.21, "reaction_energy_eV": {"r²SCAN+rVV10": -1.19, "rev-vdW-DF2": -0.71, "optB88-vdW": -0.77, "spread": "0.48 eV (40%)"}, "vibrations": "calculated", "log10_prefactor_per_second_at_250_C": 12.8, "notes_on_the_results": {"doubts": ["By r²SCAN+rVV10 at 250 °C its product mostly falls back, so its rate rests on the assumed further step, and would be higher if that is quicker, as when its parts move apart on the metal or one of them desorbs."]}}}, "HfO₂": {"whole_molecule": {"held_by": "2 bonds between its Hf and the face's O, 1 bond between its Cl and the face's Hf and 2 hydrogen bonds between its Cl and the face's H", "shortest_distances_Å": {"its Hf to the face's O": 2.13, "its Cl to the face's Hf": 2.75, "its Cl to the face's H": 2.24}, "its_most_stretched_bond": "Hf–Cl, by 9%", "bader_charge_of_the_bound_molecule_e": -0.12, "binding_energy_eV": {"r²SCAN+rVV10": -2.85, "rev-vdW-DF2": -2.36, "optB88-vdW": -2.59, "HSE06-D3(BJ)": -3.03, "ωB97M-V": -3.01, "spread": "0.67 eV (24%)"}, "vibrations": "calculated", "desorption": {"log10_prefactor_per_second_at_250_C": 17.6, "log10_rate_constant_per_second": {"r²SCAN+rVV10": [-15.0, -8.7, -4.5], "rev-vdW-DF2": [-9.2, -4.1, -0.6], "optB88-vdW": [-11.9, -6.3, -2.5], "HSE06-D3(BJ)": [-17.2, -10.5, -6.0], "ωB97M-V": [-16.9, -10.3, -5.9], "spread": [8.0, 6.4, 5.4]}}}, "fastest_reaction_by_r²SCAN+rVV10_at_250_C": {"equation": "O–H* + HfCl₄ → O–HfCl₃* + HCl", "sort": "exchange of its Cl with the face's O–H", "lengths_at_its_top_Å": {"O–H, parting": 1.39, "H–Cl, forming": 1.43, "Hf–O, forming": 1.88}, "reaction_energy_with_the_by_product_in_the_gas_eV": {"r²SCAN+rVV10": -1.53, "rev-vdW-DF2": -1.23, "optB88-vdW": -1.38, "HSE06-D3(BJ)": -1.68, "ωB97M-V": -1.65, "spread": "0.45 eV (29%)"}, "desorption_barrier_of_the_by_product_eV": {"r²SCAN+rVV10": 0.39, "rev-vdW-DF2": 0.37, "optB88-vdW": 0.41, "HSE06-D3(BJ)": 0.42, "ωB97M-V": 0.34, "spread": "0.08 eV (21%)"}, "vibrations": "calculated", "log10_prefactor_per_second_at_250_C": 12.5}, "other_reactions": [{"equation": "HfCl₄ → HfCl₃* + Cl*", "r²SCAN+rVV10": {"reaction_energy_eV": -2.65}, "notes_on_the_results": {"doubts": ["At 250 °C its product mostly falls back."]}}]}}, "inhibitor_on_the_clean_surfaces": {"Cu(111)": {"cell": "0.88 nm², 64 atoms before the gas, 4×4 k-points and 510 eV", "doubts": ["Some of these results are doubtful; see the notes after them."], "whole_molecule": {"held_by": "2 bonds between its S and the face's Cu", "shortest_distances_Å": {"its S to the face's Cu": 2.32}, "bader_charge_of_the_bound_molecule_e": 0.06, "binding_energy_eV": {"r²SCAN+rVV10": -1.44, "rev-vdW-DF2": -1.13, "optB88-vdW": -1.2, "spread": "0.31 eV (22%)"}, "vibrations": "calculated", "desorption": {"log10_prefactor_per_second_at_250_C": 17.1, "log10_rate_constant_per_second": {"r²SCAN+rVV10": [1.0, 4.1, 6.2], "rev-vdW-DF2": [4.7, 7.1, 8.7], "optB88-vdW": [3.9, 6.5, 8.2], "spread": [3.7, 3.0, 2.5]}}}, "fastest_reaction_by_r²SCAN+rVV10_at_250_C": {"equation": "Et₂S₂ → C₂H₅S* + C₂H₅S* (one of its paths)", "doubts": ["Some of these results are doubtful; see the notes after them."], "sort": "scission of its S–S bond", "lengths_at_its_top_Å": {"S–S, parting": 2.32}, "bader_charge_of_the_gas's_atoms_at_its_end_e": -0.76, "reaction_energy_eV": {"r²SCAN+rVV10": -2.94, "rev-vdW-DF2": -2.29, "optB88-vdW": -2.33, "spread": "0.65 eV (22%)"}, "vibrations": "calculated", "log10_prefactor_per_second_at_250_C": 13.1, "notes_on_the_results": {"doubts": ["On its path the molecule comes near its periodic image, so the values include that contact."]}}, "other_reactions": [{"equation": "Et₂S₂ → C₂H₅S* + C₂H₅S* (one of its paths)", "r²SCAN+rVV10": {"reaction_energy_eV": -2.94}}], "notes_on_the_results": {"doubts": ["The bound molecule comes within 2.9 Å of its periodic image, so its energy includes that contact."]}}, "HfO₂": {"whole_molecule": {"held_by": "1 bond between its S and the face's Hf and 1 hydrogen bond between its S and the face's H", "shortest_distances_Å": {"its S to the face's Hf": 2.99, "its S to the face's H": 2.37}, "bader_charge_of_the_bound_molecule_e": 0.05, "binding_energy_eV": {"r²SCAN+rVV10": -1.25, "rev-vdW-DF2": -1.08, "optB88-vdW": -1.35, "HSE06-D3(BJ)": -1.46, "ωB97M-V": -1.33, "spread": "0.38 eV (30%)"}, "vibrations": "calculated", "desorption": {"log10_prefactor_per_second_at_250_C": 17.3, "log10_rate_constant_per_second": {"r²SCAN+rVV10": [3.6, 6.3, 8.0], "rev-vdW-DF2": [5.7, 7.9, 9.4], "optB88-vdW": [2.5, 5.3, 7.2], "HSE06-D3(BJ)": [1.1, 4.2, 6.3], "ωB97M-V": [2.7, 5.5, 7.4], "spread": [4.6, 3.7, 3.1]}}}, "reactions": "None was found, of the sorts that are searched."}}, "inhibitor_layers": {"Cu(111)": {"form": "a layer of C₂H₅S from Et₂S₂, held by S–Cu bonds (Et₂S₂ → 2 C₂H₅S*)", "molecules_in_the_cell": 4, "molecules_per_nm2": 2.7, "height_Å": 5.3, "bonds_to_the_face": {"S–Cu": {"for_each_molecule": 5.5, "mean_Å": 2.31}}, "share_of_the_face_hidden_from_above": 0.95, "widest_opening_from_above_Å": 0.9, "widest_opening_with_one_missing_Å": 2.7, "energy_of_adding_the_first_eV": {"r²SCAN+rVV10": -2.93, "rev-vdW-DF2": -2.27, "optB88-vdW": -2.3, "spread": "0.66 eV (23%)"}, "loss_by_heat": {"equation": "C₂H₅S* → C₂H₅* + S*", "doubts": ["Some of these results are doubtful; see the notes after them."], "reaction_energy_eV": {"r²SCAN+rVV10": 0.26, "rev-vdW-DF2": 0.4, "optB88-vdW": 0.43, "spread": "0.17 eV (65%)"}, "vibrations": "calculated and estimated", "log10_rate_of_crossing_its_top_per_molecule_per_second": {"r²SCAN+rVV10": [-0.4, 2.2, 3.9], "rev-vdW-DF2": [-0.1, 2.4, 4.1], "optB88-vdW": [-0.5, 2.1, 3.9], "spread": [0.4, 0.3, 0.2]}, "notes_on_the_results": {"doubts": ["By r²SCAN+rVV10 at 250 °C its product mostly falls back, so its rate of crossing is an upper limit on its decomposing by this path.", "In C₂H₅S* → C₂H₅* + S* nothing was followed to the gas. Its products lie where the path ended, which may be far above their lowest places. So the molecule may decompose nearly as fast as it crosses that top."]}}}, "HfO₂": {"form": "a layer of whole Et₂S₂ molecules (Et₂S₂ → Et₂S₂*)", "doubts": ["Some of these results are doubtful; see the notes after them."], "molecules_in_the_cell": 1, "molecules_per_nm2": 0.8, "height_Å": 2.8, "bonds_to_the_face": {"S–Hf": {"for_each_molecule": 1.0, "mean_Å": 2.99}}, "share_of_the_face_hidden_from_above": 0.33, "widest_opening_from_above_Å": 7.5, "face's_protons_left_in_the_cell": {"O–H": 8}, "energy_of_adding_the_first_eV": {"r²SCAN+rVV10": -1.25, "rev-vdW-DF2": -1.08, "optB88-vdW": -1.36, "HSE06-D3(BJ)": -1.46, "ωB97M-V": -1.33, "spread": "0.38 eV (30%)"}, "notes_on_the_results": {"doubts": ["By r²SCAN+rVV10 this form wouldn't be taken up in 100 s at 100 Pa and then stay for a second, between 100 and 300 °C, so the layer may not form.", "The layer that we call full hides 33% of the face, not counting the face's own groups, and has an opening 7.5 Å wide. One more molecule can be added, and only our criterion on its energy stops the layer there."]}}}, "precursor_on_a_full_layer": {"Cu(111)": {"note": "These take the layer as given, though r²SCAN+rVV10 doesn't show it to stay at 250 or 350 °C.", "whole_molecule": {"held_by": "bonding of its Hf to an inhibitor's S and bonding of its Cl to the face's Cu", "shortest_distances_Å": {"its Cl to the face's Cu": 2.48, "its Hf to an inhibitor's S": 2.66}, "height_of_its_Hf_above_the_undisturbed_layer's_highest_heavy_atom_Å": -0.7, "bader_charge_of_the_bound_molecule_e": -0.18, "binding_energy_eV": {"r²SCAN+rVV10": -0.79, "rev-vdW-DF2": -0.4, "optB88-vdW": -0.59, "spread": "0.39 eV (49%)"}, "vibrations": "estimated", "desorption": {"log10_prefactor_per_second_at_250_C": 16.8, "log10_rate_constant_per_second": {"r²SCAN+rVV10": [8.2, 9.8, 11.0], "rev-vdW-DF2": [12.8, "at once", "at once"], "optB88-vdW": [10.5, 11.7, 12.5], "spread": [4.6, null, null]}}}, "other_reactions": [{"equation": "HfCl₄ → HfCl₃* + Cl*", "doubts": ["Some of these results are doubtful; see the notes after them."], "r²SCAN+rVV10": {"reaction_energy_eV": -0.5}, "notes_on_the_results": {"doubts": ["At 250 °C its product mostly falls back.", "Its saddle wasn't followed down to the reactants and the products.", "The search moved inhibitors by up to 1.7 Å across the face, and the energies include that. No barrier to those moves was calculated, so the layer may block more than this shows."]}}]}, "HfO₂": "It wasn't calculated, since this layer isn't shown to stay at any of these temperatures, by any of the methods."}, "precursor_on_a_layer_with_one_molecule_missing": {"Cu(111)": {"note": "These take the layer as given, though r²SCAN+rVV10 doesn't show it to stay at 250 or 350 °C.", "doubts": ["Some of these results are doubtful; see the notes after them."], "not_searched": ["No further reaction was searched, since in the learned potential the precursor reacts freely with the face itself."], "whole_molecule": {"held_by": "bonding of its Hf to an inhibitor's S and bonding of its Cl to the face's Cu", "shortest_distances_Å": {"its Cl to the face's Cu": 2.49, "its Hf to an inhibitor's S": 2.71}, "height_of_its_Hf_above_the_undisturbed_layer's_highest_heavy_atom_Å": 0.2, "bader_charge_of_the_bound_molecule_e": -0.15, "binding_energy_eV": {"r²SCAN+rVV10": -1.79, "rev-vdW-DF2": -1.53, "optB88-vdW": -1.77, "spread": "0.26 eV (15%)"}, "vibrations": "estimated", "desorption": {"log10_prefactor_per_second_at_250_C": 16.8, "log10_rate_constant_per_second": {"r²SCAN+rVV10": [-3.7, 0.2, 2.9], "rev-vdW-DF2": [-0.7, 2.7, 5.0], "optB88-vdW": [-3.5, 0.4, 3.1], "spread": [3.0, 2.5, 2.1]}}}, "fastest_reaction_by_r²SCAN+rVV10_at_250_C": {"equation": "HfCl₄ → HfCl₃* + Cl*", "doubts": ["Some of these results are doubtful; see the notes after them."], "sort": "scission of its Hf–Cl bond", "lengths_at_its_top_Å": {"Hf–Cl, parting": 3.36}, "reaction_energy_eV": {"r²SCAN+rVV10": -1.91, "rev-vdW-DF2": -1.47, "optB88-vdW": -1.57, "spread": "0.44 eV (23%)"}, "vibrations": "from the clean face and estimated", "log10_prefactor_per_second_at_250_C": 13.1, "notes_on_the_results": {"doubts": ["By r²SCAN+rVV10 at 250 °C its product mostly falls back, so its rate rests on the assumed further step, and would be higher if that is quicker, as when its parts move apart on the metal or one of them desorbs.", "The search met a form of the layer that lies 0.16 eV below the one that it was given, and its energies count from that.", "The search moved inhibitors by up to 3.2 Å across the face, and the energies include that. No barrier to those moves was calculated, so the layer may block more than this shows."]}}, "notes_on_the_results": {"doubts": ["The search met a form of the layer that lies 0.16 eV below the one that it was given, and its energies count from that.", "The search moved inhibitors by up to 2.5 Å across the face, and the energies include that. No barrier to those moves was calculated, so the layer may block more than this shows."]}}, "HfO₂": "It wasn't calculated, since this layer isn't shown to stay at any of these temperatures, by any of the methods."}, "comparison": {"about": "These are calculated steps on ideal slabs, and no forecast of whether or where a film grows, even where the methods agree. A rule that we built on such steps called 22 of 50 published cases of selective deposition rightly (44%), where always saying “no selectivity” gets 25. What follows comes from the same states as the rates above. The precursor's uptake is how often an empty site gains it for at least a second. Where the bound molecule stays that long, every collision is assumed to count, less any that a calculated saddle before that state turns back. Otherwise it's the collisions times the chance of its likeliest reaction that leaves its central atom there. It has a range where a product can fall back or carry that atom off, or where the whole molecule, if it ignored its neighbours, would fill most sites but leaves within a second, as the further step that uses that state up takes a second or no time. Where r²SCAN+rVV10 has a by-product leave within that second, its calculated exit is the further step, and gives no range. By our own criterion the inhibitor stays where a lone molecule takes the layer's form within 100 s at 100 Pa, and then can't return to the gas within a second. A form that loses an H to a metal, or an acidic one to a bare metallic nitride's N or a metal's adsorbed O (whose hop to the metal is assumed), stays instead unless it's over 0.2 eV uphill in free energy, with that H adsorbed or gone as H₂ at 0.1 Pa, and always where we lack the H's energy. The layer is then taken to be complete, unless heat removes one of its molecules, or takes one over the top of a scission on a metal (other than a β hydrogen's), within a second, which may only thin it, and the precursor then has no rate. Nor has it where a form that wouldn't last crosses such a top, or loses one of two fragments other than H, sooner than it returns to the gas. Otherwise, where no form stays the surface is taken to be clean, though a few molecules may still break there, and where only another form does, whose layer wasn't calculated, the precursor has no rate. A layer is full by our own cut-off on what a further molecule gains, and a missing molecule's site is as it was before the inhibitor came. Further bonds, cross-links and reactions of a molecule's leftover ligands are left out, and only a few sorts of loss were searched. A form that has given off a by-product is assumed not to return, though on a hydroxylated oxide it might, by taking a neighbouring OH's proton.", "the_inhibitor's_fate": {"Cu(111)": {"r²SCAN+rVV10": ["stays unless it decomposes", "thins or decomposes", "thins or decomposes"], "rev-vdW-DF2": ["stays unless it decomposes", "thins or decomposes", "thins or decomposes"], "optB88-vdW": ["stays unless it decomposes", "thins or decomposes", "thins or decomposes"]}, "HfO₂": {"r²SCAN+rVV10": ["doesn't stay", "doesn't stay", "doesn't stay"], "rev-vdW-DF2": ["doesn't stay", "doesn't stay", "doesn't stay"], "optB88-vdW": ["doesn't stay", "doesn't stay", "doesn't stay"], "HSE06-D3(BJ)": ["doesn't stay", "doesn't stay", "doesn't stay"], "ωB97M-V": ["doesn't stay", "doesn't stay", "doesn't stay"]}}, "log10_of_the_precursor's_uptake_on_Cu(111)_over_that_on_HfO₂": {"without the inhibitor": {"r²SCAN+rVV10": ["-3.0 to 0.0", "-5.5 to 0.0", "-7.2 to 0.0"], "rev-vdW-DF2": ["-8.8 to 0.0", "-10.2 to 0.0", "-11.1 to -0.1"], "optB88-vdW": ["-8.1 to 0.0", "-9.6 to 0.0", "-10.6 to 0.0"], "spread": [5.8, 4.7, 3.9]}}, "at_250_C": {"the inhibitor": "By r²SCAN+rVV10, on Cu(111) the inhibitor thins or decomposes, and on HfO₂ it doesn't stay. On Cu(111) heat breaks up a better-held molecule of the layer in very roughly 10^-2 s (C₂H₅S* → C₂H₅* + S*, +0.3 eV), though its fragments may rejoin. What that leaves can differ from the calculated gap.", "without the inhibitor": "By r²SCAN+rVV10, on Cu(111) the precursor is taken up by reacting (HfCl₄ → HfCl₃* + Cl*), at about 10^-1 s⁻¹, or at about 10^4 s⁻¹ if that product, which can fall back, is used up at once. On HfO₂ the precursor binds by 2.8 eV and stays, and is assumed to be taken up at every collision, which is an upper limit, as any barrier on its way in is left out. Its calculated uptake is left undecided between the two by all 3 methods."}}, "run_times": {"about": "Measured hours of all the calculations that this pair draws on, most of which other records share. A card is a GPU.", "programs": ["dft", "dft", "PET-MAD-S 1.6.0", "dft-python", "simple-dftd3 1.7"], "r²SCAN+rVV10": {"core_hours": 1076.88}, "rev-vdW-DF2": {"core_hours": 164.23}, "optB88-vdW": {"core_hours": 172.44}, "HSE06-D3(BJ)": {"core_hours": 16.0, "card_hours": 0.06}, "ωB97M-V": {"core_hours": 89.8, "card_hours": 0.16}, "searches, and other runs": {"core_hours": 544.75, "card_hours": 0.17}}}